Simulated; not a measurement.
{"formula": "Sr2HfVO6", "space_group": "C2/m", "property": "magnetic ordering temperature, exchange couplings and magnons", "method": {"name": "r²SCAN+U (U = 1 eV on V) fit to collinear orders' energies, with a classical Monte Carlo", "program": "The DFT code and UppASD 6.0.2", "known_error": "On oxides and fluorides with a U it was mostly too low, and came within a quarter of the measured ordering temperature for 7 of 9 in our first test but only 1 of 11 in a second, where it gave 0.1 to 2 times the measured one, and it was far too high for a ferromagnetic iodide."}, "notes": ["The couplings are from the energies of collinear orders, with the relaxed crystal held. 15 runs were made, in cells of up to 40 atoms. The k-meshes have 36 to 72 points.", "The magnons are from linear spin-wave theory without anisotropy.", "The Curie–Weiss temperature is much rougher than an ordering temperature, and can have the wrong sign where couplings compete.", "A coupling's neighbours are the number of such pairs that an atom of its first site has, on average.", "With the same couplings, quantum spins S would have mean-field and Curie–Weiss temperatures (S + 1)/S times as large as these classical ones.", "With a U the couplings and magnons may still be too strong. Classical spins order too low, which can hide that in the temperature.", "The values leave out spin–orbit coupling.", "The remaining notes are on the crystal's structure and ground state.", "r²SCAN+U can choose the wrong magnetic order, or give one to a crystal that really has none.", "A U can give moments to a compound with one d electron that really has none, as it does the metal SrVO₃, and VO₂, whose ions really pair.", "With a U, an order of the d orbitals can distort a crystal far more than it really does."], "structure": {"cell": {"a": 7.81, "b": 8.077, "c": 5.577, "beta": 134.39}, "sites": [["Sr", "4g", 0, 0.2492, 0], ["Hf", "2c", 0, 0, 0.5], ["V", "2d", 0, 0.5, 0.5], ["O", "4h", 0, 0.2549, 0.5], ["O", "4i", 0.2183, 0, 0.0108], ["O", "4i", 0.3004, 0, 0.5739]], "relaxed_in": "r²SCAN+U (U = 1 eV on V)", "starting_structure": "a calculated one from the Materials Project"}, "values": {"neel_temperature_K": 23, "mean_field_temperature_K": 36, "curie_weiss_temperature_K": -28, "model_keeps_the_order": true, "magnon_bandwidth_meV": 21, "fastest_magnon_speed_km_per_s": 11, "slowest_magnon_speed_km_per_s": 2.2, "mean_spins_with_what_they_induce_μB": {"V": 1.0}, "chief_couplings": [{"pair": "V–V", "distance_Å": 5.58, "neighbours": 2, "spins": "opposed", "J_meV": 0.08}, {"pair": "V–V", "distance_Å": 5.58, "neighbours": 2, "spins": "opposed", "J_meV": 0.05}, {"pair": "V–V", "distance_Å": 5.62, "neighbours": 4, "spins": "parallel", "J_meV": 0.29}, {"pair": "V–V", "distance_Å": 5.67, "neighbours": 4, "spins": "opposed", "J_meV": -2.13}, {"pair": "V–V", "distance_Å": 7.81, "neighbours": 2, "spins": "parallel", "J_meV": -0.06}, {"pair": "V–V", "distance_Å": 7.97, "neighbours": 2, "spins": "parallel", "J_meV": -0.05}]}, "ground_state": {"method": "r²SCAN+U", "program": "dft", "energy_above_hull_meV_per_atom": 22, "magnetic_order": "antiferromagnetic"}, "notes_on_the_results": {"notes": ["They are fitted to E = −Σ J e·e over pairs of unit vectors, so a positive J favours parallel spins. There are 6 couplings, out to 8.0 Å, which take in those of longer bonds. The fit misses the energies by 0.01 meV per spin, where those energies span 9.7 meV per spin.", "All of one atom's couplings add up to: V +9.20 meV. In such a sum each counts as positive where it favours this order. In the model, parallel spins lie 8.3 meV per spin above this order, with the structure held.", "In the model this order is stable against every small turn, so no spiral, canting or other order lies lower.", "The remaining notes are on the crystal's structure and ground state.", "The crystal's relaxation began in space group Fm-3m with 10 atoms in the primitive cell, and didn't keep that symmetry."]}, "run_times": {"this_property": ["r²SCAN+U single point, 15 runs (spin-polarised): from 37 s (20 atoms, 72 k-points) to 2.5 min (40 atoms, 45 k-points) on 16 vCPUs, summing to 22 min.", "UppASD, classical Heisenberg Monte Carlo temperature scan with the model's ground state and spin waves (2 spins and 16 couplings per cell, supercells of some thousands of spins): 24 s on 16 vCPUs (AMD EPYC).", "Together these used 6.0 vCPU-hours."]}}